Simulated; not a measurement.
{"formula": "La3Cu2Au3", "space_group": "Cmcm", "property": "Bader charges", "method": {"name": "r²SCAN, with Bader's analysis of the density", "program": "our DFT code", "known_error": "In our tests on over 100 crystals, our DFT code's and VASP's mean charges of an element differed by 0.01 e in the median, and by about 0.3 e at most, in perchlorates, where our DFT code's match a calculation with all the electrons."}, "notes": ["Sites are numbered by element in the order of the structure's list, and are given only where an element's atoms differ by 0.05 e or more.", "A Bader charge is not an oxidation state: in a salt it's usually smaller, and in an alloy it also counts how the atoms share the space.", "Our own script averages the atoms' charges, and gives any maximum of the density on a bond between two like atoms of a non-metal or metalloid to those atoms.", "Electrons between the atoms, as in an electride, count as an atom's unless the density has a maximum there.", "The values leave out spin–orbit coupling."], "values": {"mean_charges_e": {"La": 1.51, "Cu": -0.36, "Au": -1.27}, "charges_of_unlike_sites_e": {"La1": 1.45, "La2": 1.54, "Au1": -1.54, "Au2": -1.13}, "mean_basin_volumes_Å3": {"La": 23.1, "Cu": 17.8, "Au": 28.2}}, "structure": {"cell": {"a": 4.442, "b": 10.84, "c": 15.738}, "sites": [["La", "4c", 0, 0.1296, 0.25], ["La", "8f", 0, 0.399, 0.096], ["Cu", "8f", 0, 0.3006, 0.6095], ["Au", "4c", 0, 0.8406, 0.25], ["Au", "8f", 0, 0.1115, 0.0492]], "relaxed_in": "r²SCAN", "starting_structure": "a calculated one from the Alexandria database"}, "ground_state": {"method": "r²SCAN", "program": "our DFT code", "energy_above_hull_meV_per_atom": 31, "magnetic_order": "none"}, "run_times": {"this_property": ["Our DFT code, r²SCAN single point with Bader charges (16 atoms, 288 k-points): 19 s on 16 vCPUs (AMD EPYC)."]}}